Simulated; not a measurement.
{"formula": "MgSiN2", "space_group": "I-42d", "property": "dielectric response", "method": {"name": "r²SCAN perturbation theory, at 0 K", "program": "dft", "known_error": "In our tests against measurements, in r²SCAN, electronic permittivities of main-group and closed-shell compounds were typically 4% too high (65 crystals), and static ones under 20 were 4% off (85, mostly measured at room temperature)."}, "notes": ["The indices and the reflectance, at normal incidence, hold well below the gap and above the vibrations, and the polarisability is by Clausius and Mossotti's relation. A single permittivity is a mean over directions, and the single index and the reflectance follow from the mean electronic permittivity. The principal indices are listed lowest first, and the birefringence is their spread.", "Tensors have x along a and y in the plane of a and b, and a Born tensor is that of the atom at its site's listed position, with a row for each direction of the field.", "The listed frequencies are harmonic, at Γ and transverse, with each degenerate set given once. Stability away from Γ wasn't calculated.", "The static permittivity is for a cell that keeps its shape, so it leaves out any part from a piezoelectric strain.", "The remaining notes are on the crystal's structure and ground state.", "The gap in r²SCAN is typically 20 to 30% too narrow, by our tests."], "values": {"static_permittivity": 8.5, "electronic_permittivity": 4.16, "ionic_permittivity": 4.34, "refractive_index": 2.04, "principal_refractive_indices": [2.017, 2.017, 2.082], "birefringence": 0.065, "reflectance_below_the_gap": 0.117, "electronic_polarisability_Å3_per_formula_unit": 5.17, "static_permittivity_tensor": [[7.77, 0, 0], [0, 7.77, 0], [0, 0, 9.95]], "electronic_permittivity_tensor": [[4.07, 0, 0], [0, 4.07, 0], [0, 0, 4.33]], "born_charges_e": [{"site": "Mg", "mean": 2.0, "tensor": [[1.99, 0.05, 0], [-0.05, 1.99, 0], [0, 0, 2.01]]}, {"site": "Si", "mean": 3.08, "tensor": [[3.01, -0.28, 0], [0.28, 3.01, 0], [0, 0, 3.24]]}, {"site": "N", "mean": -2.54, "tensor": [[-2.28, 0, 0], [0, -2.71, 0.65], [0, 0.67, -2.62]]}], "infrared_active_frequencies_cm-1": [301, 331, 395, 484, 520, 570, 738, 859, 859], "permittivity_that_each_adds": [0.67, 0.01, 0.51, 0.08, 0.44, 0.81, 0.88, 0.54, 0.4], "other_optical_frequencies_cm-1": [328, 551, 593, 631, 727, 887], "highest_polar_longitudinal_frequency_cm-1": 1014}, "measured": ["Measured on MgSiN2 (wurtzite-derived orthorhombic, Pna21): highest zone-centre phonon 1026 cm⁻¹ (powder, Raman).", "Measured on MgSiN2 (Pna21): static permittivity 10 (powder).", "Measured on MgSiN2 (Pna21): static permittivity 9.5 (powder)."], "structure": {"cell": {"a": 4.592, "c": 8.012}, "sites": [["Mg", "4a", 0, 0, 0], ["Si", "4b", 0, 0, 0.5], ["N", "8d", 0.3126, 0.25, 0.125]], "relaxed_in": "r²SCAN", "starting_structure": "a calculated one from the Materials Project"}, "ground_state": {"method": "r²SCAN", "program": "dft", "energy_above_hull_meV_per_atom": 33, "magnetic_order": "none"}, "notes_on_the_results": {"notes": ["Of the 4.34 that the ions add to the mean permittivity, 0.88 comes from the vibration at 738 cm⁻¹ (kinetic energy 53% N and 47% Si), 0.81 from that at 570 cm⁻¹ (73% N and 25% Si) and 0.67 from that at 301 cm⁻¹ (68% Mg, 21% Si and 11% N). The polar vibrations' mean frequency, weighted by what each adds and taken over inverse squares, is 490 cm⁻¹.", "The lowest optical vibration's kinetic energy is 68% Mg, 21% Si and 11% N, and the highest one's 100% N.", "The remaining notes are on the crystal's structure and ground state.", "The crystal lies 33 meV per atom above another structure of this formula, one from the Materials Project in space group Pna2_1."]}, "run_times": {"this_property": ["r²SCAN DFPT Γ-point phonons, permittivity and Born charges with their ground state (8 atoms, 5×5×5 k-mesh, further k-points of its own for the field's response): 24 s on 4 vCPUs (AMD EPYC)."]}}